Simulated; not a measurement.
{"formula": "Rb2LiTiCl6", "space_group": "C2/m", "property": "refractive index and optical absorption", "method": {"name": "r²SCAN+U+rVV10 by independent particles, moved to HSE06's gap, without excitons, local fields, phonons or spin–orbit coupling", "program": "dft", "known_error": "We have no test on magnets, and in our tests on 54 other crystals with direct gaps over 1.2 eV, it missed the refractive index measured below the gap by 3% on average."}, "notes": ["In a magnet one shift for all transitions is crude, and those within an ion's own shell, which colour many such crystals, are missing.", "The onsets share the error of HSE06's gap. In our tests on 44 magnetic insulators of 3d metals, HSE06 missed the measured gap, mostly an edge of absorption, by 0.7 eV on average, and was usually too wide.", "The remaining notes are on the crystal's structure and ground state.", "In our tests on five chlorides and bromides, the gap in r²SCAN with a U was up to 1.5 eV too narrow.", "r²SCAN+U+rVV10 can choose the wrong magnetic order, or give one to a crystal that really has none.", "A U can give moments to a compound with one d electron that really has none, as it does the metal SrVO₃, and VO₂, whose ions really pair.", "With a U, an order of the d orbitals can distort a crystal far more than it really does."], "caution": "The crystal's structure or ground state is in some doubt; see the notes after the results.", "values": {"refractive_index_at_long_wavelengths": 1.74, "electronic_permittivity": 3.04, "refractive_index_at_589_nm": 1.78, "refractive_index_at_589_nm_by_polarisation": {"at 18° from a": 1.76, "along b": 1.77, "at 18° from c": 1.79}, "birefringence_at_long_wavelengths": 0.026, "birefringence_at_589_nm": 0.031, "abbe_number": 30, "onset_of_direct_absorption_at_1_per_μm_eV": 3.46, "onset_above_band_gap_eV": 0.72, "onset_of_direct_absorption_at_10_per_μm_eV": 4.72, "direct_absorption_at_589_nm_per_μm": 0, "efficiency_of_an_ideal_solar_cell_0.5_μm_thick_by_direct_absorption_percent": 0.6}, "structure": {"cell": {"a": 12.109, "b": 6.962, "c": 5.945, "beta": 90.57}, "sites": [["Rb", "4i", 0.3318, 0, 0.7489], ["Li", "2a", 0, 0, 0], ["Ti", "2c", 0, 0, 0.5], ["Cl", "4i", 0.1629, 0, 0.2601], ["Cl", "8j", 0.0809, 0.2453, 0.7387]], "relaxed_in": "r²SCAN+U+rVV10 (U = 1.4 eV on Ti)", "starting_structure": "a calculated one, made by putting other elements into a structure from the Materials Project or the Crystallography Open Database and relaxing it with the learned potential PET-OMat"}, "ground_state": {"method": "r²SCAN+U+rVV10", "program": "dft", "energy_above_hull_meV_per_atom": 0, "magnetic_order": "antiferromagnetic", "kind_of_order_is_decided_in_this_method": false}, "notes_on_the_results": {"notes": ["Every transition is moved up by 0.97 eV, which makes the least direct gap 2.79 eV, as in HSE06. The band gap in HSE06 is 2.74 eV, and without phonons nothing is absorbed between the two.", "The transition across r²SCAN+U+rVV10's least direct gap is forbidden or nearly so: its Kane energy 2|p|²/m is under 0.01 eV. No transition at that point up to 3.0 eV higher has a mean Kane energy of 1 eV.", "Direct absorption that is under 1 per μm, but can still matter in a thick piece, begins at the least direct gap of 2.79 eV.", "Some polarisation reaches 1 per μm at 3.42 eV, and at 3.52 eV all of them do, a spread of 0.09 eV. The first polarisation lies at 15° from c and the last along b, 90° apart.", "Up to 10 eV, the mean ε₂, smoothed by 0.1 eV, has peaks of 1.3 at 4.9 eV, 1.6 at 5.5 eV, 2.5 at 6.9 eV and 2.0 at 8.4 eV.", "Sunlight (AM1.5G) offers 3.6 mA/cm² above the band gap of 2.74 eV, of which a film 500 nm thick on a mirror, with no reflection at its front, absorbs 0.3. With only the radiative loss of a perfect absorber with that gap, a film's efficiency would be 0.6%.", "The remaining notes are on the crystal's structure and ground state.", "The crystal's relaxation began in space group P-3m1 with 10 atoms in the primitive cell, and didn't keep that symmetry.", "The magnetic order is undecided, since the lowest states are too close to rank with confidence.", "The gap depends on the order: in r²SCAN+U+rVV10 and on the same k-points, another state, with a net moment of 1.0 μB per formula unit, has a gap that is 0.21 eV narrower."]}, "run_times": {"this_property": ["HSE06 single point with band energies (20 atoms, 18 k-points, bands at 4 k-points, spin-polarised): 2.6 min on 16 vCPUs (Intel Xeon).", "r²SCAN+U+rVV10 single point with independent-particle optics (20 atoms, 96 k-points, 48-point k-mesh for the optics, 176 bands, k·p interpolation between the k-points, spin-polarised): 2.5 min on 16 vCPUs (Intel Xeon).", "r²SCAN+U+rVV10 single point with independent-particle optics (20 atoms, 96 k-points, 1 k-point for the optics, 45 empty bands, spin-polarised): 2.3 min on 16 vCPUs (Intel Xeon).", "Together these used 2.0 vCPU-hours."]}}